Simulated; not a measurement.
{"material": "amorphous Si₁O₁.₇₁N₀.₁₉ on monolayer WS₂", "family": "amorphous insulators on monolayer channels", "design": {"channel": "WS2", "host": "Si", "guest": null, "share": 0.2, "nitrogen": 0.1}, "what": "one periodic stack of amorphous Si₁O₁.₇₁N₀.₁₉ and monolayer WS₂, with two interfaces", "formula": "W12H8N8O80S24Si44", "method": "A stack is periodic, with one perfect trigonal prismatic sheet of 12 formula units between the two faces of a film of the insulator. The film was melted and quenched alone by the learned potential PET-MAD, with every mass set to 25 u, and four hydrogens on each face, which extra anions balance (two H₂O in an oxide). Restraints kept it within 21 Å, the anions apart, and each hydrogen on an anion near its face. That potential, with D3's dispersion, laid the sheet on the film and set the stack's height. Then r²SCAN+rVV10 relaxed its atoms for up to about eight steps at Γ, and r²SCAN at one other k-point lined up the sheet and the film's middle by the potentials at their atoms. The insulator's edges are medians over 6 cells of the glass alone, which PET-MAD quenched and r²SCAN relaxed. They are from PBE0 with 1/ε∞ of exact exchange, in one snapshot of PET-MAD's zero-point and 300 K vibrations. The sheet is cut from the 2H crystal, as r²SCAN+rVV10 relaxes that. Its edges are the free sheet's in HSE06, each moved as spin–orbit coupling moves r²SCAN's. The code is our DFT code, but for the crystal, the spin–orbit shifts and the glass's ε∞, which are VASP's.", "check_against_measurements": {"summary": "This method failed its check, against 20 barriers for holes by photoemission on MoS₂ and WS₂ of one or more layers. A change of insulator was 1.31 eV off (root mean square), where 0.5 was allowed and predicting no change gives 1.28. The values were 1.0 eV off, and the worst, one each of TiO₂ and ZnO, 2.5 eV. Three changes of channel on silica were 0.95 eV off, against 0.57. Six conduction edges by internal photoemission were from 0.4 eV too low to 1.4 eV too high. These figures are from before hydrogen was tethered to the anions in the melt. The channel's gap, which the barrier for electrons subtracts, is unchecked, as are the density, the permittivity and the bonds.", "properties": {}}, "caveats": ["The barriers rest on the dipoles of the film's faces, which the potential and the assumed amount of hydrogen set, and the standard errors leave that out. The potential feels no long-range field, and nothing keeps a film unpolarised. So a stack's barriers are for the film's middle, between faces whose own can differ by 2 eV. An insulator that is grown on a sheet may meet it quite differently, and its screening of the sheet's gap isn't included.", "A stack has a gap if r²SCAN gives it over 0.3 eV at its one k-point. The others are averaged in, and the mean is unsound if they are the majority.", "By our own rule, a cell is partly crystallised if its cations' strongest Bragg peak is over half a perfect crystal's. Glassy ones have 0.15 to 0.4 of it, and some lie between.", "The hybrid's gaps of these glasses can miss those of real films by about 2 eV either way. Silica's is 9.9 eV against a measured 8.9 (Afanas'ev and Stesmans, 2000).", "The quick quench leaves defects in some films, such as molecules of water, or silicon with under four anions."], "against_photoemission": "This very pair wasn't compared. In the check's SiO₂ on monolayer WS₂, the barrier for holes is 0.97 eV above one group's measured value. In the check's SiO₂ on multilayer WS₂, the insulator's conduction edge over the channel's valence edge is 0.59 eV above one group's measured value, and the barrier for holes is 0.85 eV above one group's measured value. Nitrogen moves the valence edge, and this design may miss by another amount.", "this_stack": {"electron_barrier_ev": 2.347, "hole_barrier_ev": 4.11, "r2scan_gap_at_one_k_point_ev": 2.279}, "mean_of_all_stacks": {"electron_barrier_ev": 2.929, "hole_barrier_ev": 3.527, "percent_with_a_gap": 87.5}, "partly_crystallised": false, "strongest_bragg_peak_of_the_cations": 0.171, "closest_pair_across_without_hydrogen": {"atoms": "S–N", "angstrom": 3.06}, "hydrogens_on_no_anion": 0, "oxygens_with_two_or_more_hydrogens": 1, "silicons_with_under_four_anions": 1, "quench_ps": 13.8, "structure_from_learned_potential": {"lattice_angstrom": [[10.97, 0.0, 0.0], [-5.485, 9.5, 0.0], [0.0, 0.0, 27.21]], "sites_fractional": [["W", 0.1532, 0.6372, 0.0633], ["S", 0.8197, 0.3033, 0.0058], ["S", 0.8189, 0.3039, 0.1193], ["W", 0.3186, 0.9706, 0.0639], ["S", 0.9872, 0.6378, 0.0054], ["S", 0.9862, 0.6367, 0.1198], ["W", 0.1532, 0.1365, 0.0642], ["S", 0.8191, 0.804, 0.006], ["S", 0.8202, 0.8045, 0.1209], ["W", 0.3188, 0.4696, 0.0641], ["S", 0.9867, 0.1365, 0.0063], ["S", 0.9862, 0.1372, 0.121], ["W", 0.4858, 0.8046, 0.064], ["S", 0.1527, 0.4689, 0.0066], ["S", 0.152, 0.4703, 0.1212], ["W", 0.486, 0.3043, 0.064], ["S", 0.1533, 0.9714, 0.0062], ["S", 0.1521, 0.9699, 0.1217], ["W", 0.6534, 0.6372, 0.0638], ["S", 0.3189, 0.3031, 0.007], ["S", 0.3195, 0.3043, 0.1219], ["W", 0.8194, 0.9704, 0.0636], ["S", 0.4853, 0.6374, 0.0071], ["S", 0.4866, 0.6375, 0.1212], ["W", 0.6516, 0.1363, 0.0632], ["S", 0.3202, 0.8054, 0.0066], ["S", 0.3188, 0.804, 0.1213], ["W", 0.8193, 0.4714, 0.0626], ["S", 0.4852, 0.1374, 0.0062], ["S", 0.4866, 0.1376, 0.1211], ["W", 0.9869, 0.8044, 0.0632], ["S", 0.6515, 0.471, 0.0059], ["S", 0.6543, 0.4715, 0.121], ["W", 0.9867, 0.3034, 0.0634], ["S", 0.6524, 0.9699, 0.006], ["S", 0.6534, 0.9717, 0.1209], ["O", 0.077, 0.4351, 0.4089], ["N", 0.2778, 0.6256, 0.9089], ["Si", 0.3626, 0.9357, 0.3123], ["Si", 0.734, 0.7276, 0.8603], ["O", 0.7779, 0.9289, 0.7163], ["Si", 0.2289, 0.1071, 0.2814], ["Si", 0.0756, 0.753, 0.3592], ["N", 0.9434, 0.6741, 0.2312], ["N", 0.1655, 0.8179, 0.9036], ["Si", 0.9086, 0.9349, 0.5795], ["O", 0.0061, 0.747, 0.8175], ["O", 0.5906, 0.848, 0.7877], ["O", 0.0157, 0.823, 0.3191], ["O", 0.7628, 0.6045, 0.3084], ["O", 0.5736, 0.3029, 0.3104], ["Si", 0.8711, 0.2451, 0.2586], ["O", 0.5598, 0.4736, 0.2402], ["Si", 0.1033, 0.2247, 0.5529], ["O", 0.6329, 0.4981, 0.5392], ["O", 0.7734, 0.7932, 0.5579], ["Si", 0.9799, 0.032, 0.8244], ["Si", 0.7152, 0.5568, 0.7706], ["O", 0.1519, 0.2778, 0.3619], ["Si", 0.7266, 0.9863, 0.7636], ["O", 0.8463, 0.2535, 0.4613], ["O", 0.7291, 0.0138, 0.3746], ["O", 0.4144, 0.3141, 0.4927], ["O", 0.8488, 0.1119, 0.2231], ["Si", 0.8602, 0.4993, 0.6174], ["O", 0.4346, 0.6142, 0.7358], ["O", 0.788, 0.4926, 0.8081], ["Si", 0.3374, 0.2036, 0.614], ["Si", 0.1478, 0.6444, 0.6419], ["O", 0.1681, 0.2934, 0.5008], ["O", 0.7306, 0.5804, 0.4074], ["O", 0.9965, 0.1471, 0.8819], ["O", 0.8503, 0.6292, 0.5945], ["O", 0.9764, 0.0672, 0.5421], ["Si", 0.2099, 0.4295, 0.3862], ["O", 0.3412, 0.2764, 0.2796], ["Si", 0.4524, 0.2975, 0.7266], ["Si", 0.7768, 0.6489, 0.5456], ["O", 0.5557, 0.1134, 0.6608], ["O", 0.0489, 0.3185, 0.5794], ["O", 0.6896, 0.276, 0.392], ["O", 0.5868, 0.4552, 0.736], ["O", 0.163, 0.5957, 0.587], ["O", 0.862, 0.6825, 0.4942], ["O", 0.2776, 0.9126, 0.8134], ["O", 0.8511, 0.969, 0.2972], ["Si", 0.1486, 0.2591, 0.7469], ["O", 0.2127, 0.1565, 0.432], ["O", 0.9782, 0.935, 0.7735], ["O", 0.3577, 0.4294, 0.904], ["O", 0.8799, 0.995, 0.6296], ["Si", 0.8194, 0.9415, 0.3542], ["O", 0.5809, 0.0498, 0.4427], ["Si", 0.6788, 0.6153, 0.3559], ["Si", 0.112, 0.9058, 0.64], ["Si", 0.9893, 0.8047, 0.754], ["N", 0.4784, 0.1781, 0.7494], ["N", 0.6572, 0.6491, 0.8052], ["O", 0.8886, 0.4247, 0.5708], ["O", 0.8898, 0.3811, 0.2285], ["O", 0.6726, 0.0883, 0.7424], ["O", 0.2435, 0.6753, 0.7712], ["Si", 0.8722, 0.6306, 0.4399], ["N", 0.2503, 0.8187, 0.3561], ["N", 0.0947, 0.0645, 0.2449], ["O", 0.9998, 0.5484, 0.8758], ["O", 0.983, 0.5471, 0.6576], ["O", 0.9631, 0.0117, 0.3867], ["O", 0.8026, 0.6375, 0.8846], ["O", 0.5198, 0.4982, 0.339], ["Si", 0.5246, 0.68, 0.7857], ["Si", 0.0466, 0.4552, 0.5593], ["Si", 0.9759, 0.4145, 0.4541], ["O", 0.2486, 0.6213, 0.678], ["Si", 0.129, 0.1269, 0.3802], ["Si", 0.6435, 0.225, 0.3362], ["O", 0.5145, 0.0495, 0.3473], ["O", 0.4674, 0.8052, 0.3908], ["Si", 0.6877, 0.2203, 0.4483], ["Si", 0.284, 0.3023, 0.4628], ["O", 0.3068, 0.2959, 0.7326], ["Si", 0.5747, 0.9713, 0.392], ["O", 0.4541, 0.2951, 0.6605], ["O", 0.0745, 0.479, 0.5015], ["O", 0.8454, 0.889, 0.8604], ["O", 0.0353, 0.901, 0.5888], ["Si", 0.2724, 0.8349, 0.7623], ["O", 0.6302, 0.2802, 0.491], ["O", 0.403, 0.5987, 0.8268], ["Si", 0.8989, 0.5979, 0.849], ["O", 0.2331, 0.2419, 0.5871], ["Si", 0.2698, 0.5763, 0.7327], ["N", 0.4822, 0.2292, 0.579], ["Si", 0.9246, 0.6686, 0.292], ["O", 0.3227, 0.0204, 0.2745], ["Si", 0.3855, 0.5816, 0.8849], ["Si", 0.5427, 0.3304, 0.5256], ["O", 0.0406, 0.1549, 0.7039], ["Si", 0.1519, 0.8885, 0.852], ["O", 0.3207, 0.4381, 0.4283], ["O", 0.2051, 0.0772, 0.3416], ["Si", 0.5711, 0.2496, 0.6344], ["Si", 0.3449, 0.7303, 0.3486], ["O", 0.0054, 0.2494, 0.2853], ["O", 0.9995, 0.8945, 0.6837], ["O", 0.1096, 0.1929, 0.8005], ["Si", 0.966, 0.0922, 0.2597], ["O", 0.8472, 0.6658, 0.7364], ["O", 0.4059, 0.9119, 0.7266], ["O", 0.2498, 0.0596, 0.6435], ["O", 0.1327, 0.8161, 0.7342], ["O", 0.8917, 0.4964, 0.4448], ["O", 0.8518, 0.0637, 0.8017], ["O", 0.1737, 0.8016, 0.6384], ["O", 0.712, 0.7748, 0.3629], ["O", 0.0139, 0.7523, 0.4133], ["O", 0.2825, 0.5646, 0.3493], ["O", 0.5847, 0.6927, 0.8965], ["O", 0.9916, 0.5978, 0.3303], ["O", 0.1586, 0.4128, 0.7429], ["Si", 0.4994, 0.3924, 0.2918], ["O", 0.7179, 0.3867, 0.643], ["Si", 0.1592, 0.6677, 0.8975], ["Si", 0.9242, 0.9978, 0.6871], ["O", 0.7521, 0.2143, 0.3006], ["O", 0.4124, 0.8205, 0.2966], ["O", 0.1096, 0.0075, 0.8541], ["Si", 0.5284, 0.0785, 0.7221], ["H", 0.657, 0.547, 0.24], ["H", 0.8788, 0.3641, 0.1933], ["H", 0.9999, 0.7689, 0.2147], ["H", 0.9423, 0.5942, 0.2126], ["H", 0.6053, 0.7232, 0.9307], ["H", 0.0761, 0.2374, 0.8727], ["H", 0.0277, 0.1136, 0.9095], ["H", 0.405, 0.3874, 0.8873]]}, "structure_after_r2scan": {"lattice_angstrom": [[10.97, 0.0, 0.0], [-5.485, 9.5, 0.0], [0.0, 0.0, 27.21]], "sites_fractional": [["W", 0.1553, 0.5888, 0.0652], ["S", 0.8203, 0.2543, 0.0068], ["S", 0.8195, 0.2558, 0.1218], ["W", 0.3201, 0.9228, 0.0662], ["S", 0.9896, 0.5903, 0.007], ["S", 0.9867, 0.5876, 0.1216], ["W", 0.1542, 0.089, 0.0661], ["S", 0.8206, 0.7558, 0.0074], ["S", 0.8206, 0.7556, 0.1229], ["W", 0.32, 0.4215, 0.0661], ["S", 0.9881, 0.0885, 0.0078], ["S", 0.9866, 0.0887, 0.123], ["W", 0.487, 0.7557, 0.066], ["S", 0.1545, 0.4213, 0.0079], ["S", 0.1527, 0.4214, 0.1235], ["W", 0.4874, 0.2559, 0.0656], ["S", 0.155, 0.9243, 0.0082], ["S", 0.1529, 0.922, 0.1238], ["W", 0.6541, 0.5888, 0.0653], ["S", 0.3202, 0.2553, 0.0083], ["S", 0.3212, 0.2555, 0.1239], ["W", 0.8204, 0.9219, 0.0653], ["S", 0.4858, 0.5884, 0.0086], ["S", 0.4877, 0.5888, 0.1235], ["W", 0.6533, 0.0884, 0.0649], ["S", 0.3218, 0.7582, 0.0087], ["S", 0.3201, 0.7552, 0.1238], ["W", 0.82, 0.4216, 0.064], ["S", 0.4857, 0.0884, 0.0078], ["S", 0.4884, 0.0897, 0.1233], ["W", 0.9879, 0.7568, 0.065], ["S", 0.6525, 0.4221, 0.0071], ["S", 0.6557, 0.4227, 0.1227], ["W", 0.9869, 0.2553, 0.0652], ["S", 0.6531, 0.9206, 0.0075], ["S", 0.6544, 0.923, 0.1231], ["O", 0.0818, 0.4568, 0.4094], ["N", 0.2533, 0.6044, 0.9099], ["Si", 0.3712, 0.9549, 0.3108], ["Si", 0.7212, 0.7289, 0.8612], ["O", 0.7712, 0.932, 0.7147], ["Si", 0.2393, 0.1296, 0.2803], ["Si", 0.0884, 0.7754, 0.361], ["N", 0.9856, 0.7253, 0.2329], ["N", 0.1581, 0.8111, 0.9029], ["Si", 0.9059, 0.9465, 0.5778], ["O", 0.9939, 0.7438, 0.8188], ["O", 0.5816, 0.8508, 0.7865], ["O", 0.0237, 0.8451, 0.3229], ["O", 0.7786, 0.6223, 0.306], ["O", 0.5839, 0.3196, 0.3069], ["Si", 0.8865, 0.2744, 0.2569], ["O", 0.5706, 0.4947, 0.2385], ["Si", 0.0994, 0.2356, 0.5511], ["O", 0.6365, 0.5105, 0.5379], ["O", 0.7704, 0.8039, 0.5565], ["Si", 0.9703, 0.0329, 0.8247], ["Si", 0.7027, 0.5591, 0.7708], ["O", 0.1498, 0.2944, 0.3623], ["Si", 0.7183, 0.988, 0.7621], ["O", 0.8474, 0.2682, 0.4599], ["O", 0.7403, 0.0336, 0.3744], ["O", 0.4149, 0.3321, 0.4932], ["O", 0.8626, 0.1399, 0.2222], ["Si", 0.8533, 0.5082, 0.6184], ["O", 0.4231, 0.6156, 0.7366], ["O", 0.7731, 0.4922, 0.8081], ["Si", 0.3327, 0.2129, 0.612], ["Si", 0.1401, 0.652, 0.6432], ["O", 0.1663, 0.3073, 0.4994], ["O", 0.746, 0.6111, 0.4057], ["O", 0.9851, 0.1466, 0.8816], ["O", 0.8461, 0.6404, 0.596], ["O", 0.9736, 0.0779, 0.5398], ["Si", 0.2119, 0.4477, 0.386], ["O", 0.352, 0.2986, 0.2787], ["Si", 0.4427, 0.3034, 0.7257], ["Si", 0.7785, 0.6615, 0.5456], ["O", 0.547, 0.119, 0.6594], ["O", 0.0411, 0.3261, 0.5777], ["O", 0.6918, 0.2932, 0.3906], ["O", 0.5754, 0.4618, 0.7352], ["O", 0.1563, 0.6023, 0.5884], ["O", 0.8689, 0.6969, 0.4952], ["O", 0.267, 0.9182, 0.8131], ["O", 0.8705, 0.005, 0.2969], ["Si", 0.1385, 0.2618, 0.7475], ["O", 0.2199, 0.1754, 0.4311], ["O", 0.9686, 0.9342, 0.7743], ["O", 0.3551, 0.4266, 0.902], ["O", 0.8761, 0.0069, 0.6277], ["Si", 0.8315, 0.9641, 0.3526], ["O", 0.5838, 0.0646, 0.4402], ["Si", 0.6943, 0.6378, 0.3528], ["Si", 0.1062, 0.9149, 0.638], ["Si", 0.9784, 0.8004, 0.759], ["N", 0.473, 0.1855, 0.7469], ["N", 0.6439, 0.6492, 0.8063], ["O", 0.882, 0.4349, 0.5714], ["O", 0.8939, 0.4091, 0.2294], ["O", 0.6633, 0.0891, 0.7406], ["O", 0.2346, 0.6804, 0.7723], ["Si", 0.8815, 0.6502, 0.4402], ["N", 0.2635, 0.8435, 0.3566], ["N", 0.1064, 0.0872, 0.2432], ["O", 0.9814, 0.5424, 0.8764], ["O", 0.9754, 0.5544, 0.6587], ["O", 0.971, 0.0268, 0.3871], ["O", 0.789, 0.6374, 0.885], ["O", 0.5351, 0.5178, 0.3373], ["Si", 0.513, 0.6826, 0.7865], ["Si", 0.0399, 0.465, 0.5597], ["Si", 0.9761, 0.4301, 0.4536], ["O", 0.2388, 0.6267, 0.6794], ["Si", 0.1351, 0.1459, 0.3796], ["Si", 0.6548, 0.2449, 0.3341], ["O", 0.5279, 0.0676, 0.3437], ["O", 0.4789, 0.8222, 0.3877], ["Si", 0.6888, 0.235, 0.4467], ["Si", 0.2861, 0.3198, 0.4624], ["O", 0.2962, 0.2991, 0.7321], ["Si", 0.584, 0.9885, 0.3897], ["O", 0.4459, 0.3033, 0.6595], ["O", 0.0702, 0.4934, 0.5021], ["O", 0.833, 0.8903, 0.861], ["O", 0.0322, 0.9111, 0.586], ["Si", 0.262, 0.8393, 0.7624], ["O", 0.6283, 0.2918, 0.4894], ["O", 0.391, 0.6037, 0.8276], ["Si", 0.8827, 0.5942, 0.8499], ["O", 0.2283, 0.2529, 0.5861], ["Si", 0.259, 0.5797, 0.7341], ["N", 0.4805, 0.2427, 0.5781], ["Si", 0.9437, 0.6951, 0.292], ["O", 0.3313, 0.041, 0.2739], ["Si", 0.3712, 0.5757, 0.8853], ["Si", 0.5431, 0.3433, 0.5248], ["O", 0.0308, 0.1604, 0.704], ["Si", 0.1437, 0.8885, 0.8535], ["O", 0.3231, 0.4556, 0.4278], ["O", 0.2147, 0.102, 0.3405], ["Si", 0.5643, 0.2577, 0.6344], ["Si", 0.3517, 0.7488, 0.347], ["O", 0.0274, 0.2848, 0.2809], ["O", 0.995, 0.9053, 0.6804], ["O", 0.1011, 0.1926, 0.8007], ["Si", 0.9827, 0.1233, 0.2577], ["O", 0.8366, 0.669, 0.7373], ["O", 0.3944, 0.9169, 0.7261], ["O", 0.2467, 0.0675, 0.6404], ["O", 0.1192, 0.8156, 0.7349], ["O", 0.8894, 0.5092, 0.4436], ["O", 0.8424, 0.0636, 0.8007], ["O", 0.1662, 0.809, 0.6382], ["O", 0.7231, 0.7964, 0.3566], ["O", 0.0294, 0.769, 0.416], ["O", 0.2857, 0.5824, 0.3488], ["O", 0.5734, 0.6995, 0.8967], ["O", 0.009, 0.6229, 0.3303], ["O", 0.1479, 0.4159, 0.7444], ["Si", 0.5115, 0.4123, 0.2899], ["O", 0.7108, 0.3946, 0.6438], ["Si", 0.1428, 0.657, 0.8975], ["Si", 0.9179, 0.0036, 0.6854], ["O", 0.7715, 0.2406, 0.301], ["O", 0.4145, 0.8357, 0.2943], ["O", 0.0969, 0.0039, 0.8555], ["Si", 0.5201, 0.0823, 0.7208], ["H", 0.6653, 0.5728, 0.2385], ["H", 0.9373, 0.4301, 0.1974], ["H", 0.0287, 0.8262, 0.2211], ["H", 0.9638, 0.6544, 0.2061], ["H", 0.5977, 0.7626, 0.9247], ["H", 0.075, 0.2329, 0.8783], ["H", 0.9903, 0.1005, 0.9113], ["H", 0.4125, 0.3934, 0.887]]}, "definitions": "The barrier for holes is the channel's valence edge less the insulator's, and that for electrons is the insulator's conduction edge less the channel's. By our own rule, the glass's valence edge passes over one filled level for every 20 anions, which in oxides usually puts it 0.2 to 0.7 eV under the highest, and with nitrogen can put it further. Its conduction edge passes over up to as many empty levels that are spread over fewer than ten atoms.", "run_times": ["r²SCAN and HSE06 on the channel in our DFT code, 2 runs (3 to 12 atoms): 22 to 28 s each on 16 vCPUs (AMD EPYC, Intel Xeon).", "melt, quench and vibrations of the glass with PET-MAD, 6 runs (119 atoms): 1,652 to 2,579 s each on 4 vCPUs (AMD EPYC).", "r²SCAN relaxation of the glass in our DFT code, 6 runs (119 atoms): 101 to 241 s each on 16 vCPUs (AMD EPYC, Intel Xeon).", "levels of the glass in our DFT code, once with HSE06 and twice with dielectric-dependent PBE0, 6 runs (119 atoms): 208 to 285 s each on 16 vCPUs (AMD EPYC).", "melt and quench of the film with PET-MAD, 16 runs (140 atoms): 854 to 2,602 s each on 4 vCPUs (AMD EPYC, Intel Xeon).", "relaxation of the sheet on the film with PET-MAD and D3, 16 runs (176 atoms): 297 to 1,273 s each on 4 vCPUs (AMD EPYC, Intel Xeon).", "r²SCAN+rVV10 relaxation of the stack in our DFT code, 16 runs (176 atoms): 55 to 198 s each on 16 vCPUs (AMD EPYC)."]}